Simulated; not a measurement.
{"formula": "Ba4Pa3VO12", "space_group": "Im-3m", "property": "band gap", "method": {"name": "HSE06, without phonons or spin–orbit coupling", "program": "dft", "known_error": "In our tests on seven magnetic oxides of Ti or V, HSE06's gap was 0.9 to 2.2 eV wider than the measured one."}, "notes": ["Whether the gap is direct is left open, since the calculated cell is nearly 4 copies of a smaller one, whose bands it folds together.", "Spin–orbit coupling, which is left out, splits the 5f bands of protactinium, and may change this gap markedly.", "HSE06 can hold up moments and open a false gap in a compound that is really a metal, as many with one d electron or a mixed valence are.", "HSE06 with spin–orbit coupling isn't set up here for magnets.", "The remaining notes are on the crystal's structure and ground state.", "Few compounds of Pa have been made, so a missing competing phase is likelier than usual.", "Without a U, r²SCAN can turn an insulating oxide or halide with moments into a metal.", "r²SCAN can give a metal moments that are too large, or that the real one lacks, and can choose the wrong order."], "caution": "Some of these results are doubtful; see the notes after them.", "structure": {"cell": {"a": 8.74}, "sites": [["Ba", "8c", 0.25, 0.25, 0.25], ["Pa", "6b", 0, 0.5, 0.5], ["V", "2a", 0, 0, 0], ["O", "12d", 0.25, 0, 0.5], ["O", "12e", 0.2525, 0, 0]], "relaxed_in": "r²SCAN", "starting_structure": "a calculated one from the Alexandria database"}, "values": {"band_gap_eV": 0.16, "gap_type": null, "least_direct_gap_eV": null, "band_gap_with_spin_orbit_eV": null}, "ground_state": {"method": "r²SCAN", "program": "dft", "energy_above_hull_meV_per_atom": 77, "band_gap_eV": 0.0, "band_gap_with_spin_orbit_eV": 0.0, "magnetic_order": "ferromagnetic"}, "notes_on_the_results": {"notes": ["HSE06's state is the lower of two that were found with the d or f orbitals filled differently, by 6 meV per atom.", "The remaining notes are on the crystal's structure and ground state.", "The V ions lie on a symmetry axis and, by a rough count from the net moment, may have their d level partly filled. Uniform strains that split it led to no clearly lower state, but no run started from a Jahn–Teller distortion that alternates from ion to ion. So r²SCAN could have missed a gap that needs such a distortion, or an order of the orbitals or charges.", "The ground state's Fermi level lies about 0.1 eV above a gap of about 0.5 eV, with 1 electron between them for every 20 atoms, and about 0.2 eV below a gap of about 0.4 eV, with 2 holes between them for every 20 atoms. r²SCAN puts the filled 5f levels of protactinium too high and the empty ones too low, which can close a gap, and then makes its magnetic order unreliable."]}, "run_times": {"this_property": ["HSE06 single point with band energies (20 atoms, 4×4×4 k-mesh, bands at 2 k-points, spin-polarised): 5.0 min on 16 vCPUs (Intel Xeon).", "HSE06 single point with band energies, 2 runs (20 atoms, 4×4×4 k-mesh, spin-polarised): 13 min (bands at 2 k-points) and 15 min (bands at 9 k-points) on 32 vCPUs (Intel Xeon).", "PBEsol+U single point, 2 runs (20 atoms, 2×2×2 k-mesh, spin-polarised): 14 to 36 s each on 4 vCPUs.", "PBEsol+U search for the lowest filling of the orbitals (20 atoms, 2×2×2 k-mesh, spin-polarised, light settings): 4.4 min on 4 vCPUs (Intel Xeon).", "Together these used 16 vCPU-hours."]}}